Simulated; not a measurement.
{"formula": "CaBi6V4O20", "space_group": "P-1", "property": "point defect", "of": {"defect": "V vacancy", "site": ["V", "2i", 0.0553, 0.2704, 0.7635]}, "method": {"name": "HSE06 supercell at one k-point, with the atoms held where r²SCAN left them after a search in PBEsol, and corrected for its size", "program": "VASP 6.6.1, with our DFT code for the band gap and the permittivities, and pydefect 0.10.1 for the correction"}, "notes": ["Each charge's spin was chosen at a k-point that splits degenerate levels, and in PBEsol unless another came close there, so a higher one may be the true one. Only the nearest neighbours are listed, so longer bonds may be left out.", "In such a compound of Bi and V, HSE06's gap may be too wide as well as too narrow, and the levels' depths err with it.", "The remaining notes are on the crystal's structure and ground state.", "With spin–orbit coupling a gap in r²SCAN is usually too narrow, so it needn't be nearer the real one than the gap without."], "caution": "Some of these results are doubtful; see the notes after them.", "structure": {"cell": {"a": 7.069, "b": 7.882, "c": 9.441, "alpha": 106.35, "beta": 94.35, "gamma": 112.91}, "sites": [["Ca", "1a", 0, 0, 0], ["Bi", "2i", 0.1975, 0.7113, 0.6714], ["Bi", "2i", 0.3491, 0.1334, 0.5214], ["Bi", "2i", 0.4205, 0.7896, 0.0699], ["V", "2i", 0.0553, 0.2704, 0.7635], ["V", "2i", 0.3363, 0.3845, 0.2543], ["O", "2i", 0.0611, 0.8052, 0.4214], ["O", "2i", 0.0961, 0.2243, 0.2652], ["O", "2i", 0.1181, 0.8355, 0.1341], ["O", "2i", 0.1653, 0.5232, 0.8351], ["O", "2i", 0.2462, 0.1882, 0.7595], ["O", "2i", 0.3366, 0.9094, 0.8939], ["O", "2i", 0.3449, 0.2925, 0.0697], ["O", "2i", 0.3565, 0.6188, 0.3082], ["O", "2i", 0.4488, 0.9651, 0.6286], ["O", "2i", 0.4675, 0.6226, 0.6332]], "relaxed_in": "r²SCAN", "starting_structure": "a calculated one from the Materials Cloud three-dimensional crystals database, as copied in the data set Massive Atomic Diversity"}, "values": {"host_band_gap_eV": 3.98, "stable_charges": null, "transition_levels": [{"charges": "+2/-1", "above_valence_band_eV": null, "below_conduction_band_eV": null}, {"charges": "-1/-2", "above_valence_band_eV": 1.82, "below_conduction_band_eV": 2.16}, {"charges": "-2/-5", "above_valence_band_eV": 1.92, "below_conduction_band_eV": 2.06}]}, "ground_state": {"method": "r²SCAN", "program": "our DFT code", "energy_above_hull_meV_per_atom": 0, "magnetic_order": "none"}, "notes_on_the_results": {"notes": ["Charges from +3 to −5 were calculated, in a supercell of 93 atoms whose images lie 10.5 Å apart. There, at one mean-value k-point, away from Γ, VASP relaxed 71 defect structures with PBEsol, and then, with r²SCAN, the best at each charge that the defect held. A relaxation stops, often at its first step in the second functional, once it is predicted to gain under 4 meV more in the first or 8 meV in the second, and that gain is counted. One that runs out of steps may have up to 50 meV left. The size correction (after Kumagai and Oba) uses a static permittivity of 23 to 79 by axis. Of two sites it is on the one that is lowest at a charge of −5, by 1.00 eV in PBEsol. Its other charges were started only there, and on another site its levels may differ.", "VASP then ran HSE06 on ten of the defect's structures and on the perfect cell, with the atoms held. Those are the states that were stable in r²SCAN or might become so, and the hybrid hasn't tested any other charge. The valence-band top is the perfect cell's highest level, moved by r²SCAN's step from its k-point to the true top, and the gap of 4.0 eV is HSE06's by our DFT code. These values leave out spin–orbit coupling, which narrows the ground state's gap by 0.16 eV.", "The study in r²SCAN has these doubts. The closed shell at a charge of +1 came out unstable beside a stable open one, from whose structure it wasn't started. So a lower form or spin of it may have been missed, and its energy and levels aren't settled. The hybrid ran only on its structures, so a level beside a charge of +1 isn't settled here either.", "As the Fermi level rises through the gap, the defect's charge seems to go from +2 to −1, then −2, then −5. (+2/−1) isn't settled, and came out 1.67 eV above the valence-band top and 2.31 eV below the conduction-band bottom. It takes more than one electron at once (negative U), and there the charge +1 lies 0.22 eV higher and 0 lies 0.17 eV higher. (−1/−2) lies 1.82 eV above the valence-band top and 2.16 eV below the conduction-band bottom. (−2/−5) lies 1.92 eV above the valence-band top and 2.06 eV below the conduction-band bottom. It takes more than one electron at once (negative U), and there the charge −3 lies 0.09 eV higher and −4 lies 0.56 eV higher.", "Counting from the valence-band top, the study from r²SCAN's energies, in the same gap, has (+3/+2) at 0.45 eV; (+2/−1) at 1.59 eV; (−1/−5) at 1.79 eV. Not all of that study's levels are settled.", "At a charge of −5, its 4 nearest O (at first 1.70 to 1.73 Å away) move by 0.2 to 0.5 Å outwards. At a charge of −2, with one unpaired electron and 95% of the atoms' spin on two O, one Bi atom nearby moves 1.5 Å towards the site, and then has 4 O at 2.09 to 2.54 Å, and two O have formed a bond of 1.34 Å. At a charge of −1, with two unpaired electrons and 97% of the atoms' spin on two O, one O atom nearby moves 1.0 Å, and then has 1 O at 1.22 Å, while 2 other O atoms move 0.5 to 0.7 Å. At a charge of +2, with one unpaired electron and 86% of the atoms' spin on three O, one O atom nearby moves 2.0 Å, into the empty site, and then has 1 O at 1.31 Å, and 4 atoms have between them formed 2 O–O bonds of 1.24 to 1.31 Å.", "At a charge of +3, HSE06 leaves a force of 1.8 eV/Å, net of any in the perfect cell, on an atom of a localised state that misses being stable by 0.30 eV, so that state might gain up to some tenths of an eV by relaxing.", "At a charge of +3 and +1 at least one starting structure didn't settle, or rearranged the whole cell, and is left out. At a charge of −3 or above, the vacancy's holes can bond the anions around it in many ways. So further starting structures brought those anions together, or moved one towards the empty site. The most promising new structures, if any, were also relaxed in r²SCAN, and count where it finds them clearly lower. A still lower one isn't ruled out. At a charge of −5 the correction for the cell's size is 1.0 eV. It takes the charge as a point, and hasn't been tested here at so high a charge, so what rests on that state is less sure than usual.", "The remaining notes are on the crystal's structure and ground state.", "The ground state's band edges weren't searched for again with spin–orbit coupling, so its gap with that may be too wide.", "Without spin–orbit coupling, a wide gap in r²SCAN of an oxide of Bi is typically within about 10% of the measured edge of absorption."], "on_the_method": {"known_error": "This sort of defect wasn't checked systematically, but donors' levels deeper than 0.1 eV were 0.3 eV from measured ones on average, and anion vacancies' 0.5 eV."}}, "run_times": {"this_property": ["Our DFT code, r²SCAN single point (31 atoms, 24 k-points): 11 s on 16 vCPUs (AMD EPYC).", "Our DFT code, HSE06 single point with band energies (31 atoms, 18 k-points, bands at 4 k-points): 3.7 min on 16 vCPUs (AMD EPYC).", "Our DFT code, r²SCAN single point with band energies (31 atoms, 48 k-points, bands at 4 k-points): 14 s on 16 vCPUs (AMD EPYC).", "Our DFT code, r²SCAN DFPT Γ-point phonons, permittivity and Born charges with their ground state (31 atoms, 24 k-points, further k-points of its own for the field's response): 2.0 min on 16 vCPUs (AMD EPYC).", "Our DFT code, r²SCAN DFPT Γ-point phonons with their ground state (31 atoms, 100 k-points): 6.3 min on 16 vCPUs (AMD EPYC).", "pydefect, finite-size charge corrections, 94 runs: 2 to 7 s each on 4 vCPUs, summing to 4.5 min.", "Its runs, timed or not, include those on the perfect crystal, and the semilocal search for the defect's structures."]}}